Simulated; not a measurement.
{"formula": "LaZn4Si3", "space_group": "P4/mmm", "property": "optical response and colour of a metal", "method": {"name": "r²SCAN", "program": "dft", "known_error": "In our tests on 21 metals, its reflectance near 633 nm missed the measured one by 4 percentage points in the median, but by 19 to 28 in copper, TiN and AuAl₂, and in an earlier test by 38 in VN."}, "notes": ["The spectrum is that of independent particles, without local fields or spin–orbit coupling. The free electrons' damping isn't calculated, but taken as 0.1 eV. The transitions between bands are smeared by 0.1 eV, and their lifetimes, which would smooth peaks and dips, are left out.", "A reflectance is a flat surface's at normal incidence, and the colour is that of its mirror reflection in daylight. They and ε are means over polarisations. The film is free-standing and has that mean ε, and the sunlight is AM1.5G. The sphere is far smaller than the wavelength, and a value for a range is a mean over photon energy. The dip is the lowest clear local minimum from 390 to 750 nm, and its place is only rough.", "r²SCAN misplaces the f levels of La, so the transitions from or to them are unreliable.", "The lowest plasmon is taken as the first energy at which ε₁ rises through zero with an ε₂ under 2, or under 5 if that zero is sharp. The strongest peak of energy loss can lie far higher. Over 8 eV ε₁ often grazes zero, so the plasmon can be many eV wide, and another zero could have counted. Its energy hasn't been tested against measurement."], "values": {"unscreened_plasma_energy_of_free_electrons_eV": 4.32, "least_unscreened_plasma_energy_over_polarisations_eV": 2.65, "polarisation_of_plasmon_and_onset": "across c", "lowest_plasmon_eV": 14.4, "interband_onset_eV": null, "reflectance_percent": {"450 nm": 57, "550 nm": 56, "633 nm": 59, "650 nm": 60}, "permittivity_at_633_nm": {"ε1": -3.1, "ε2": 23}, "dip_in_reflectance": {"wavelength_nm": 540, "reflectance_percent": 56}, "interband_ε2": {"0.5 eV": 21, "0.75 eV": 19, "1 eV": 31, "1.25 eV": 54, "1.5 eV": 44, "2 eV": 23, "3 eV": 19, "5 eV": 7.7}, "plasmonic_quality_−ε1/ε2_at_633_nm": 0.14, "colour_CIELAB": {"L*": 80, "a*": 2, "b*": -1, "C*": 2}, "sunlight_absorbed_by_an_opaque_piece_percent": 39, "daylight_through_a_10_nm_film_percent": 19, "width_of_hyperbolic_range_eV": 0.0, "absorption_of_a_small_sphere_in_water_um2_per_um3": {"400 to 700 nm": 12, "700 to 1350 nm": 2.7}, "mean_interband_ε2_from_800_to_2500_nm": 35}, "structure": {"cell": {"a": 4.382, "c": 7.454}, "sites": [["La", "1a", 0, 0, 0], ["Zn", "4i", 0, 0.5, 0.3252], ["Si", "1b", 0, 0, 0.5], ["Si", "2h", 0.5, 0.5, 0.1565]], "relaxed_in": "r²SCAN", "starting_structure": "a calculated one from the Alexandria database"}, "ground_state": {"method": "r²SCAN", "program": "dft", "energy_above_hull_meV_per_atom": 69, "magnetic_order": "none"}, "notes_on_the_results": {"notes": ["The free electrons' plasma energy is 4.32 eV (4.9 across c and 2.6 along c). The plasmon is given for light polarised across c, where the crystal conducts best. That polarisation's ε₁ first rises through zero at 0.71 eV, but with an ε₂ of 29 that is too damped to count as a plasmon. The lowest zero that is sharp, or has little loss, is the plasmon at 14.40 eV.", "Up to 8 eV, the mean ε₂ of the transitions between bands has a local peak of 54 at 1.3 eV. For light polarised across c, the ε₂ of the transitions between bands is already over 1 at 0.3 eV, the lowest energy that is looked at, so no onset is given. A clear window, in which it stays under 1 just above the plasmon, is looked for only where the plasmon lies under 5 eV.", "At 633 nm, by axis, ε is −6.4 + 24i across c and 3.4 + 23i along c. Depending on the polarisation, it reflects 62% across c and 53% along c, a contrast of 8 points by the unrounded values.", "The absorption of a small sphere of it in water has no strong, clear peak between 0.5 and 5 eV, but rises to 65 μm² per μm³ by 5 eV. The sphere's plasmon needs ε₁ near −3.5 and a small ε₂.", "From 1.31 eV to 3.34 eV, ε₁ is negative for one polarisation and positive for another, and that is the widest of several such stretches. But to count as hyperbolic it has to be larger in size than ε₂ in both, and no such range is 0.05 eV wide. Within that stretch it comes nearest at 1.54 eV, where ε is −16 + 44i across c and 15 + 40i along c."]}, "run_times": {"this_property": ["r²SCAN single point with independent-particle optics (8 atoms, 392 k-points, 196-point k-mesh for the optics, 94 bands, k·p interpolation between the k-points): 52 s on 4 vCPUs (AMD EPYC)."]}}